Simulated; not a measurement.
{"property": "binding energies and charge levels of a defect pair", "host": "monoclinic ZrO₂", "formula": "ZrO2", "space_group": "P2_1/c", "defect": "Cl on a site of O next to an interstitial H", "symbol": "Cl_O–H_i", "method": "The defects' values and the gaps are calculated by DFT, and not measured. The main ones are the hybrid HSE06's, with PBE0's and r²SCAN's beside them where those were obtained. The program is the DFT code, a plane-wave PAW code, at 420 eV, with one mean-value k-point in each supercell. In every functional the cell is held at r²SCAN's lattice, and the host's sites and the distances between them are r²SCAN's. At each charge r²SCAN relaxed many starts in the small cell (sites, bonds made or broken, spins and random moves), and the best of those in the main cell. HSE06 then relaxed the best few at the charges that might be stable, with further starts where a carrier might settle on one atom. PBE0, whose gap is wider, relaxed HSE06's lowest states again. Charged cells have Kumagai and Oba's correction (Phys. Rev. B 89, 195205), by our own code, with the static permittivity. Band edges are the perfect crystal's in the same functional, a hybrid's from a coarse mesh plus r²SCAN's change to a fine one, and they aren't shifted to the measured gap. As a check of the size, r²SCAN's lowest structures were relaxed again in the large cell. There is no spin–orbit coupling, dispersion term or vibrational energy. Each run's spin is collinear and fixed. Open shells with no net spin were tried only on dangling bonds in a covalent crystal, or where some moments had turned over by themselves. Holes on separate anions were mostly tried only with parallel spins, so their net spin is undecided.", "known_error": "Against 60 measured levels of pairs, most of them in Si and none a deep one in an oxide, this method's HSE06 missed by 0.09 eV on average and by at most 0.42, so close levels or spins may be in the wrong order, and 14 of the 60 came out metastable or at or beyond a band's edge. Against 18 measured binding energies HSE06 missed by 0.21 eV on average and by at most 0.74, nearly always binding too strongly. Other functionals' values weren't checked against measurements. Levels in wide-gap oxides and nitrides are probably less sure, since they move with the share of exact exchange. The large cell moved about 95% of r²SCAN's levels and bindings by 0.09 eV or less, though it tends to move a layered host's further. Searching 61 defects again, with three times the random moves, found a lower state in HSE06 for 5 of them, by 0.2 to 0.5 eV, and at 7 of 183 stable charges.", "definitions": "The two parts are nearest neighbours of their kinds of site, and an interstitial lies beside its partner or on an atom beside it. A binding energy is the separate parts' energy less the pair's, so it's positive where they attract. At a fixed charge the parts share it in the cheapest way that their counted states allow, which may leave a hole (h⁺) or an electron (e⁻) to the crystal. At a given Fermi level each has its own stable charge, and electrons come and go at that level. A neutral defect is the lowest of its neutral state and its charged ones with their carriers given to the crystal, at the band's edge or self-trapped. Each charge has the lowest sites, shape and spin that were found for it, so a level may join states on unlike sites. Levels are thermodynamic. Stable charges, structures and unlabelled values are HSE06's. A level at or just beyond an edge is of a localised state, and may lie inside the real gap, above all where HSE06's is too narrow. Another functional's values are for the same charges, from its own valence band, and may lie outside its own gap. They're left out where no such state was obtained in it, or its lowest isn't counted. A state isn't counted if a carrier has over 30% of its weight spread on the far half of the atoms, so shallow, hydrogen-like levels are missing, and such a donor or acceptor shows as charged across the gap. Nor is one in which the host breaks down at an extreme charge, by joining its anions with more holes than the parts bring or by further atoms leaving their sites, though most that have a milder charge's shape do count, as do most pairs with v_O at +2. Such states weren't searched in full. A state's energy is its cell's less the perfect cell's, with its electrons exchanged at the valence band's top and no reservoir for its atoms. Its nearest atoms are in Å from its middle. An atom's moment is the spin in its share of the cell, which can be a neighbour's dangling bond's. A small v is a vacancy.", "notes_with_values_in_HSE06_unless_they_name_another_method": ["Some of these results are doubtful; see the notes after them."], "band_gap_eV": {"HSE06": 5.21, "PBE0": 5.97, "r2SCAN": 4.16}, "binding_energies": {"at_fixed_charge": [{"reaction": "Cl_O(+3) + H_i(+1) → Cl_O–H_i(+4)", "doubt": "Undecided, since in HSE06 it would move by -0.5 eV with the rearranged states that aren't counted.", "binding_eV": {"HSE06": -0.25, "PBE0": -0.26, "r2SCAN": -0.24, "r2SCAN_in_the_large_cell": -0.19}}, {"reaction": "Cl_O(+1) + H_i(+1) → Cl_O–H_i(+2)", "binding_eV": {"HSE06": 0.06, "PBE0": 0.06, "r2SCAN": 0.07, "r2SCAN_in_the_large_cell": 0.1}}, {"reaction": "Cl_O(+1) + H_i(-1) → Cl_O–H_i(0)", "binding_eV": {"HSE06": 0.44, "PBE0": 0.44, "r2SCAN": 0.44, "r2SCAN_in_the_large_cell": 0.46}}, {"reaction": "Cl_O(0) + H_i(-1) → Cl_O–H_i(-1)", "binding_eV": {"HSE06": 0.37, "PBE0": 0.37, "r2SCAN": 0.38, "r2SCAN_in_the_large_cell": 0.39}}], "by_fermi_level_in_HSE06": [{"fermi_level": "the host's own trapped hole's", "reaction": "Cl_O(+3) + H_i(+1) → Cl_O–H_i(+4)", "doubt": "Undecided, since in HSE06 it would move by -0.5 eV with the rearranged states that aren't counted.", "binding_eV": {"HSE06": -0.25}}, {"fermi_level": "mid-gap", "reaction": "Cl_O(+1) + H_i(+1) → Cl_O–H_i(+2)", "binding_eV": {"HSE06": 0.06}}, {"fermi_level": "the conduction band's bottom", "reaction": "Cl_O(-1) + H_i(-1) → Cl_O–H_i(-1) + e⁻", "binding_eV": {"HSE06": 0.26}}], "between_neutral_defects_in_HSE06": {"binding_eV": {"HSE06": 2.31}, "with_their_carriers_in_the_crystal": []}}, "stable_charges_in_HSE06": [4, 2, 0, -1], "charge_transition_levels": [{"transition": "(+4/+2)", "above_valence_band_eV": {"HSE06": 0.39, "PBE0": 0.77, "r2SCAN": -0.34, "r2SCAN_in_the_large_cell": -0.32}, "below_conduction_band_in_HSE06_eV": 4.81}, {"transition": "(+2/0)", "above_valence_band_eV": {"HSE06": 3.81, "PBE0": 4.2, "r2SCAN": 3.04, "r2SCAN_in_the_large_cell": 3.04}, "below_conduction_band_in_HSE06_eV": 1.4}, {"transition": "(0/-1)", "above_valence_band_eV": {"HSE06": 4.92, "PBE0": 5.33, "r2SCAN": 4.11, "r2SCAN_in_the_large_cell": 4.12}, "below_conduction_band_in_HSE06_eV": 0.28}], "levels_of_metastable_charges_between": [{"transition": "(+4/+3)", "above_valence_band_eV": {"HSE06": 0.49, "r2SCAN": -0.36}, "below_conduction_band_in_HSE06_eV": 4.72}, {"transition": "(+3/+2)", "above_valence_band_eV": {"HSE06": 0.3, "r2SCAN": -0.31}, "below_conduction_band_in_HSE06_eV": 4.91}, {"transition": "(+2/+1)", "above_valence_band_eV": {"HSE06": 4.61, "r2SCAN": 3.85}, "below_conduction_band_in_HSE06_eV": 0.59}, {"transition": "(+1/0)", "above_valence_band_eV": {"HSE06": 3.01, "r2SCAN": 2.24}, "below_conduction_band_in_HSE06_eV": 2.2}], "levels_at_or_just_beyond_an_edge_in_HSE06": [{"transition": "(-1/-2)", "above_valence_band_eV": {"HSE06": 5.21, "PBE0": 5.63, "r2SCAN": 4.32, "r2SCAN_in_the_large_cell": 4.34}, "below_conduction_band_in_HSE06_eV": 0.0, "below_conduction_band_in_PBE0_eV": 0.34}], "parts_alone": {"Cl_O": {"stable_charges_in_HSE06": [3, 1, 0, -1], "charge_transition_levels": [{"transition": "(+3/+1)", "above_valence_band_eV": {"HSE06": 0.55, "PBE0": 0.93, "r2SCAN": -0.18, "r2SCAN_in_the_large_cell": -0.17}, "below_conduction_band_in_HSE06_eV": 4.65}, {"transition": "(+1/0)", "above_valence_band_eV": {"HSE06": 4.86, "PBE0": 5.26, "r2SCAN": 4.05, "r2SCAN_in_the_large_cell": 4.04}, "below_conduction_band_in_HSE06_eV": 0.35}, {"transition": "(0/-1)", "above_valence_band_eV": {"HSE06": 5.1, "PBE0": 5.52, "r2SCAN": 4.22, "r2SCAN_in_the_large_cell": 4.22}, "below_conduction_band_in_HSE06_eV": 0.11}], "levels_of_metastable_charges_between": [{"transition": "(+3/+2)", "above_valence_band_eV": {"HSE06": 0.73, "PBE0": 1.1, "r2SCAN": -0.15, "r2SCAN_in_the_large_cell": -0.14}, "below_conduction_band_in_HSE06_eV": 4.48}, {"transition": "(+2/+1)", "above_valence_band_eV": {"HSE06": 0.37, "PBE0": 0.75, "r2SCAN": -0.22, "r2SCAN_in_the_large_cell": -0.21}, "below_conduction_band_in_HSE06_eV": 4.83}]}, "H_i": {"stable_charges_in_HSE06": [1, -1], "charge_transition_levels": [{"transition": "(+1/-1)", "above_valence_band_eV": {"HSE06": 4.0, "PBE0": 4.39, "r2SCAN": 3.23, "r2SCAN_in_the_large_cell": 3.23}, "below_conduction_band_in_HSE06_eV": 1.21}], "levels_of_metastable_charges_between": [{"transition": "(+1/0)", "above_valence_band_eV": {"HSE06": 5.01}, "below_conduction_band_in_HSE06_eV": 0.2}, {"transition": "(0/-1)", "above_valence_band_eV": {"HSE06": 2.99}, "below_conduction_band_in_HSE06_eV": 2.22}]}}, "states": [{"method": "HSE06", "charge": 4, "stable_for_fermi_levels_eV": [0.0, 0.39], "net_spin_μB": 0, "structure": "One Cl lies between the sites, with 2 O at 1.70 to 2.18 Å and 3 Zr at 2.51 to 3.09 Å. One H lies between the sites, with 1 O at 0.97 Å. A 3-fold site of O is empty, 1.68 Å from the Cl and 5.26 Å from the H. Those two atoms are 3.62 Å apart.", "energy_eV": {"HSE06": -534.182}, "of_which_Kumagai_Oba_correction_eV": 1.61, "nearest_atoms": ["Cl 0.11 0.49 -0.45", "H -0.76 -2.48 1.42", "O -0.46 -1.72 0.90", "O 0.13 -0.54 -1.81", "O 0.21 -4.06 1.66", "O 0.17 1.23 1.60", "Zr -1.28 3.18 -1.27", "Zr 1.49 2.79 1.07", "O 2.81 1.58 -0.13", "O -2.19 -3.69 -0.02", "Zr 1.56 -2.63 0.95", "Zr 2.21 0.39 -1.82", "O -0.27 3.67 0.51", "O -2.60 -3.61 2.59", "O 1.05 1.27 -3.31", "Zr -1.66 0.10 1.48", "O -0.77 -0.58 3.29", "O -2.29 1.59 0.03", "Zr -1.17 -2.31 -1.23", "O 0.15 4.44 -2.01", "Zr -1.52 -5.22 1.40", "O 0.66 -3.17 -0.95", "O -2.59 -1.00 -0.24", "O -3.12 -1.09 2.40", "Zr -1.95 -2.12 4.05", "O -1.74 1.60 -2.60"], "next_state_found": {"method": "HSE06", "higher_by_eV": {"HSE06": 0.05}, "net_spin_μB": 0, "structure": "One H lies between the sites, with 1 O at 0.97 Å. One Cl lies between the sites, with 2 O at 1.69 to 2.20 Å and 3 Zr at 2.49 to 2.95 Å. A 3-fold site of O is empty, 2.63 Å from the H and 1.59 Å from the Cl. Those two atoms are 4.21 Å apart."}}, {"method": "HSE06", "charge": 3, "stable_for_fermi_levels_eV": null, "net_spin_μB": 1, "structure": "One H lies between the sites, with 1 O at 0.97 Å. One Cl lies 0.98 Å from a 3-fold site of O, with 8 O at 2.42 to 2.95 Å and 4 Zr at 2.48 to 2.95 Å. Those two atoms are 3.52 Å apart. Its largest moments, in μB, are 0.74 on O and 0.15 on Cl.", "energy_eV": {"HSE06": -533.691}, "of_which_Kumagai_Oba_correction_eV": 0.937}, {"method": "HSE06", "charge": 2, "stable_for_fermi_levels_eV": [0.39, 3.81], "net_spin_μB": 0, "structure": "One H lies between the sites, with 1 O at 0.97 Å. One Cl lies 0.74 Å from a 3-fold site of O, with 3 Zr at 2.44 to 2.65 Å and 9 O at 2.64 to 3.10 Å. Those two atoms are 3.51 Å apart.", "energy_eV": {"HSE06": -533.393}, "of_which_Kumagai_Oba_correction_eV": 0.483, "nearest_atoms": ["H 0.64 -1.63 -0.09", "Cl -0.64 1.63 0.09", "O 0.32 -0.82 0.33", "O -0.43 -3.14 -0.48", "O 1.98 -2.79 1.23", "Zr -1.75 -1.69 0.22", "O 2.38 -2.70 -1.40", "Zr 1.67 0.93 -0.24", "Zr -1.77 3.82 0.36", "Zr 0.88 -1.24 2.48", "Zr -1.21 1.34 -2.48", "O -2.65 2.57 -1.40", "O -0.99 3.12 2.32", "Zr 1.29 -4.30 -0.19", "O -0.88 -2.27 2.12", "O 0.61 0.36 -2.07", "O -2.31 -0.20 -1.21", "O 2.47 -0.10 1.44", "O -3.24 2.50 1.24", "O 3.00 -0.22 -1.22", "Zr 3.60 -1.71 0.25", "O 2.02 2.44 1.20", "Zr 1.73 -1.21 -2.87"], "next_state_found": {"method": "HSE06", "higher_by_eV": {"HSE06": 0.16}, "net_spin_μB": 0, "structure": "One H lies between the sites, with 1 O at 0.97 Å. One Cl lies 0.57 Å from a 3-fold site of O, with 3 Zr at 2.43 to 2.57 Å, 8 O at 2.63 to 3.04 Å and 1 H at 2.72 Å. Those two atoms are 2.72 Å apart."}}, {"method": "HSE06", "charge": 1, "stable_for_fermi_levels_eV": null, "net_spin_μB": 1, "structure": "One H lies between the sites, with 1 O at 0.97 Å. One Cl lies 0.72 Å from a 3-fold site of O, with 3 Zr at 2.45 to 2.64 Å and 9 O at 2.65 to 3.08 Å. Those two atoms are 3.51 Å apart. Its largest moments, in μB, are 0.44 on Zr and 0.12 on Zr.", "energy_eV": {"HSE06": -528.781}, "of_which_Kumagai_Oba_correction_eV": 0.169}, {"method": "HSE06", "charge": 0, "stable_for_fermi_levels_eV": [3.81, 4.92], "net_spin_μB": 0, "structure": "One Cl lies between the sites, with 1 H at 2.41 Å, 4 Zr at 2.44 to 2.83 Å and 7 O at 2.54 to 2.90 Å. One H lies between the sites, with 2 Zr at 1.95 to 2.14 Å and 2 O at 2.21 to 2.32 Å. A 3-fold site of O is empty, 1.04 Å from the Cl and 1.47 Å from the H. Those two atoms are 2.41 Å apart.", "energy_eV": {"HSE06": -525.769}, "of_which_Kumagai_Oba_correction_eV": 0, "nearest_atoms": ["Cl 0.15 -0.77 -0.82", "H 0.03 0.98 0.82", "Zr 1.09 1.48 -0.73", "Zr 0.58 -0.78 1.91", "O -0.75 0.47 2.83", "O 2.21 0.23 0.92", "Zr -2.18 -1.43 -0.32", "O -0.71 2.40 -1.05", "O -1.16 -1.91 1.51", "O -0.94 -3.07 -0.94", "O 1.76 2.85 0.70", "O 0.39 0.89 -2.85", "O -1.14 3.22 1.60", "O 1.71 -2.47 0.70", "O 2.15 -2.36 -1.95", "O 2.63 0.23 -1.72", "Zr 1.43 -0.83 -3.34", "Zr -2.32 1.72 2.36", "O -2.60 0.14 -1.70", "O -3.01 0.21 0.93"], "next_state_found": {"method": "HSE06", "higher_by_eV": {"HSE06": 0.04}, "net_spin_μB": 0, "structure": "One Cl lies 0.60 Å from a 3-fold site of O, with 3 Zr at 2.43 to 2.58 Å and 9 O at 2.64 to 3.12 Å. One H lies between the sites, with 3 Zr at 2.02 to 2.24 Å and 4 O at 2.13 to 2.35 Å. Those two atoms are 4.14 Å apart."}}, {"method": "HSE06", "charge": -1, "stable_for_fermi_levels_eV": [4.92, 5.21], "net_spin_μB": 1, "structure": "One Cl lies between the sites, with 1 H at 2.42 Å, 4 Zr at 2.44 to 2.85 Å and 7 O at 2.55 to 2.91 Å. One H lies between the sites, with 2 Zr at 1.94 to 2.11 Å and 2 O at 2.20 to 2.30 Å. A 3-fold site of O is empty, 1.03 Å from the Cl and 1.49 Å from the H. Those two atoms are 2.42 Å apart. Its largest moments, in μB, are 0.43 on Zr.", "energy_eV": {"HSE06": -520.845}, "of_which_Kumagai_Oba_correction_eV": -0.026, "nearest_atoms": ["Cl 0.12 0.78 -0.82", "H 0.05 -0.99 0.84", "Zr 1.08 -1.47 -0.74", "Zr 0.55 0.78 1.87", "O -0.77 -0.46 2.81", "O 2.23 -0.22 0.90", "Zr -2.18 1.49 -0.30", "O -0.72 -2.39 -1.05", "O -1.17 1.96 1.51", "O 1.76 -2.85 0.69", "O -0.89 3.11 -0.99", "O 0.38 -0.88 -2.85", "O -1.15 -3.22 1.59", "O 1.71 2.48 0.68", "O 2.16 2.36 -1.98", "Zr 1.43 0.83 -3.35", "O 2.63 -0.22 -1.74", "Zr -2.33 -1.73 2.34", "O -2.63 -0.15 -1.73"], "next_state_found": {"method": "HSE06", "higher_by_eV": {"HSE06": 0.11}, "net_spin_μB": 1, "structure": "One Cl lies 0.92 Å from a 3-fold site of O, with 4 Zr at 2.41 to 2.90 Å, 1 H at 2.43 Å and 7 O at 2.58 to 3.03 Å. One H lies between the sites, with 3 Zr at 1.99 to 2.37 Å and 4 O at 2.17 to 2.36 Å. Those two atoms are 2.43 Å apart. Its largest moments, in μB, are 0.34 on Zr."}}, {"method": "HSE06", "charge": -2, "stable_for_fermi_levels_eV": null, "net_spin_μB": 0, "structure": "One Cl lies 0.99 Å from a 3-fold site of O, with 1 H at 2.43 Å, 4 Zr at 2.44 to 2.89 Å and 7 O at 2.53 to 2.91 Å. One H lies between the sites, with 2 Zr at 1.94 to 2.10 Å and 2 O at 2.20 to 2.29 Å. Those two atoms are 2.43 Å apart.", "energy_eV": {"HSE06": -515.635}, "of_which_Kumagai_Oba_correction_eV": 0.076}], "search": {"charges_tried": [-4, -3, -2, -1, 0, 1, 2, 3, 4, 5, 6, 7, 8], "r2SCAN_relaxations_in_the_small_cell": 961, "r2SCAN_relaxations_in_the_main_cell": 91, "HSE06_relaxations": 41}, "host_crystal": {"lattice": "relaxed in r²SCAN", "primitive_cell_Å": ["5.1540 0.0000 -0.0098", "0.0000 5.2256 0.0000", "-0.8618 0.0000 5.2606"], "atoms_Å": ["Zr 0.9036 0.2201 1.5249", "Zr 3.3885 5.0055 3.7259", "Zr 3.8195 2.8328 1.0956", "Zr 0.4727 2.3927 4.1552", "O -0.1904 3.8812 2.7459", "O 4.4826 1.3444 2.5049", "O 4.0516 1.2684 5.1352", "O 0.2405 3.9572 0.1156", "O 1.6574 0.8734 3.4432", "O 2.6348 4.3522 1.8076", "O 2.2039 3.4861 4.4379", "O 2.0883 1.7394 0.8129"], "static_permittivity_in_r2SCAN_xx_yy_zz": [22.5, 21.0, 16.8], "supercells": {"small": {"atoms": 72, "nearest_image_Å": 9.6}, "main": {"atoms": 144, "nearest_image_Å": 12.5, "matrix": [[-1, -2, -1], [1, -2, 1], [-2, 1, 1]], "k_point": [0.23, -0.23, 0.208]}, "large": {"atoms": 288, "nearest_image_Å": 16}}}, "notes_on_the_results": {"notes_with_values_in_HSE06_unless_they_name_another_method": ["Cl_O(+3) has a state in which atoms of the host have joined or left their sites, which isn't counted, whether the host or a guest holds the further holes. It would lie under the less positive charges for a Fermi level below 0.82 eV. The state that is given lies 0.54 eV above it.", "Cl_O(+5) has a state in which atoms of the host have joined or left their sites, which isn't counted, whether the host or a guest holds the further holes. It would lie under the less positive charges for a Fermi level below 0.39 eV.", "In HSE06 the host traps a hole by itself, 0.17 eV from the band's edge, so a further one that a defect holds no more than 0.05 eV deeper isn't counted."]}, "run_times": ["search of many r²SCAN relaxations, four at a time, in the small cell, 17 runs (72 to 73 atoms): 758 to 2,098 s each on 16 vCPUs (AMD EPYC, Intel Xeon).", "r²SCAN relaxation, in the main cell, 92 runs: 39 to 343 s each on 8 vCPUs (AMD EPYC, Intel Xeon).", "HSE06 band edges, in the primitive cell (12 atoms): 15 s on 32 vCPUs (AMD EPYC).", "r²SCAN band edges, in the primitive cell, 2 runs (12 atoms): 4 to 33 s each on 32 vCPUs (AMD EPYC).", "HSE06 relaxation, in the main cell, 42 runs: 6 to 25 s each on one H100.", "r²SCAN relaxation, in the large cell, 7 runs: 4 to 10 s each on one H100.", "PBE0 relaxation, in the main cell, 7 runs: 6 to 12 s each on one H100.", "PBE0 band edges, in the primitive cell (12 atoms): 13 s on 32 vCPUs (AMD EPYC)."]}